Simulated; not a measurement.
{"formula": "WMoO6", "space_group": "R3m", "property": "Pockels effect", "method": {"name": "r²SCAN perturbation theory for χ⁽²⁾, the Raman tensors, the Born charges and the vibrations at Γ, in a clamped cell at 0 K and at low optical frequency", "program": "Our DFT code, with our own scripts for combining those by Veithen, Gonze and Ghosez's formula", "known_error": "In our tests of χ⁽²⁾, from which the electrons' part follows, on 17 crystals with gaps over 1.5 eV in r²SCAN, a main entry was typically 15% from the one measured with infrared light and at worst 3 times it, in NaNO₂, and small entries were far rougher."}, "notes": ["The electrons' response keeps r²SCAN's own gap, which is about 2.4 eV on its k-mesh, though a mesh can miss the band edges. The electrons' part of r doesn't rest on the vibrations, and is given for its own best directions.", "The values leave out spin–orbit coupling.", "The remaining notes are on the crystal's structure and ground state.", "The gap in r²SCAN is typically 20 to 30% too narrow, by our tests."], "values": {"largest_r_pm_per_V": null, "largest_n3r_pm_per_V": null, "largest_n3r_over_the_permittivity_along_the_field_pm_per_V": null, "largest_electrons_part_pm_per_V": 6.69, "refractive_indices_for_light_polarised": {"across c": 2.342, "along c": 2.129}}, "structure": {"cell": {"a": 5.403, "c": 13.37}, "sites": [["W", "3a", 0, 0, 0], ["Mo", "3a", 0, 0, 0.4995], ["O", "9b", 0.1656, 0.8344, 0.6045], ["O", "9b", 0.1663, 0.8337, 0.1048]], "relaxed_in": "r²SCAN", "starting_structure": "a calculated one from the Alexandria database"}, "ground_state": {"method": "r²SCAN", "program": "our DFT code", "energy_above_hull_meV_per_atom": 23, "magnetic_order": "none"}, "repeats": [{"of": "the Pockels tensor", "report": ["Where the record gives no value, any figure that this repeat has for it isn't a value either.", "Pockels effect: ABINIT reaches it only in the LDA, so both programs were run in that, on the same structure. ABINIT has norm-conserving potentials. Their differences in the permittivity, the Born charges and the force constants were added to those in r²SCAN, and those in χ⁽²⁾ and the Raman tensors in proportion to these tensors' size.", "There is then no value. A vibration at Γ is imaginary, at 40i cm⁻¹, so with those differences added the crystal would distort, unless zero-point motion or heat holds it. The ions' response is given only at a minimum. That vibration's kinetic energy is 90% O. Moving the atoms along the vibration at 40i cm⁻¹ would lower the space group to Cm, or further, depending on how its components are combined."], "run_times": {"this_calculation": ["Our DFT code, LDA DFPT Raman tensors and χ⁽²⁾ with their ground state (8 atoms, 5×5×5 k-mesh, further k-points of its own for the field's response): 21 s on 16 vCPUs (AMD EPYC).", "Our DFT code, LDA DFPT Γ-point phonons, permittivity and Born charges with their ground state (8 atoms, 5×5×5 k-mesh, further k-points of its own for the field's response): 33 s on 4 vCPUs (AMD EPYC)."]}}], "notes_on_the_results": {"notes": ["No r is given. A vibration at Γ is imaginary, at 50i cm⁻¹, so in r²SCAN the crystal would distort, unless zero-point motion or heat holds it. The ions' response is given only at a minimum. That vibration's kinetic energy is 100% O. Moving the atoms along the vibration at 50i cm⁻¹ would lower the space group to R3.", "The remaining notes are on the crystal's structure and ground state.", "Another structure of this formula, one from our own calculations in space group Pmn2_1, lies 19 meV per atom below the crystal."]}, "run_times": {"this_property": ["Our DFT code, r²SCAN DFPT Raman tensors and χ⁽²⁾ with their ground state (8 atoms, 5×5×5 k-mesh, further k-points of its own for the field's response): 39 s on 16 vCPUs (AMD EPYC).", "Our DFT code, r²SCAN DFPT Γ-point phonons, permittivity and Born charges with their ground state (8 atoms, 5×5×5 k-mesh, further k-points of its own for the field's response): 17 s on 16 vCPUs (AMD EPYC).", "Together these used 15 vCPU-minutes."]}}